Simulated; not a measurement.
{"formula": "CsK3Mg2Sn2", "space_group": "Pm", "property": "band gap", "method": {"name": "HSE06, without phonons or spin–orbit coupling, but for the values that name the coupling", "program": "dft", "known_error": "In our tests on 27 semiconductors to which it gave under 1 eV, HSE06 missed the measured gap by 0.2 eV on average."}, "notes": ["The change that spin–orbit coupling makes to the gap is from HSE06 made self-consistent with it.", "Coordinates of k are in the reciprocal axes of the conventional cell."], "structure": {"cell": {"a": 7.044, "b": 6.577, "c": 7.396, "beta": 103.95}, "sites": [["Cs", "1a", 0, 0, 0], ["K", "1a", 0.3484, 0, 0.6696], ["K", "1b", 0.086, 0.5, 0.3888], ["K", "1b", 0.7385, 0.5, 0.7181], ["Mg", "2c", 0.5481, 0.2507, 0.1969], ["Sn", "1a", 0.785, 0, 0.4605], ["Sn", "1b", 0.3062, 0.5, 0.9352]], "relaxed_in": "r²SCAN", "starting_structure": "a calculated one from the Open Quantum Materials Database"}, "values": {"band_gap_eV": 0.46, "gap_type": "indirect", "valence_top_at": "zone-boundary point k = (0.5, 0, −0.5)", "conduction_bottom_at": "Γ", "least_direct_gap_eV": 0.76, "least_direct_gap_at": "Γ", "band_gap_with_spin_orbit_eV": 0.47, "least_direct_gap_with_spin_orbit_eV": 0.71}, "ground_state": {"method": "r²SCAN", "program": "dft", "energy_above_hull_meV_per_atom": 12, "band_gap_eV": 0.39, "band_gap_with_spin_orbit_eV": 0.4, "magnetic_order": "none"}, "run_times": {"this_property": ["HSE06 single point with band energies, 2 runs (8 atoms): 6 s (18 k-points, bands at 1 k-point) and 34 s (40 k-points, bands at 5 k-points) on 16 vCPUs.", "HSE06+SOC single point with band energies (8 atoms, 18 k-points, bands at 1 k-point): 64 s on 16 vCPUs (Intel Xeon).", "Together these used 28 vCPU-minutes."]}}